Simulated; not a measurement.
{"material": "amorphous SiO₂/largely crystalline HfO₂ with an oxide layer of 75% Nb and 25% B", "family": "dipole layers between amorphous silica and largely crystalline hafnia", "design": {"dopant": "Nb", "codopant": "B", "share": 25}, "added_cations_1e14_per_cm2": {"B": 1.81, "Nb": 5.44}, "method": "Learned potentials made this structure. NEP89 quenched the two films, and PET-MAD relaxed them, and then, with every mass set to 25 u, melted the middle of the stack at 5000 K, held it at 3200 K for 4.5 ps, cooled it to 1400 K in 9 ps and then to 100 K, and relaxed it. r²SCAN in our DFT code at 500 eV (PAW, Γ point, dipole correction) then relaxed it for up to 12 steps, towards 0.12 eV/Å. Atoms tagged 0 stayed where the potentials put them, and those tagged 2 moved as one body. The undoped stacks' and crystalline oxides' values were calculated beforehand in our DFT code, with the same PAW files. A threshold shift is the vacuum step of a blank, which is the same stack with a layer of HfO₂, less this stack's.", "check_against_measurements": {"summary": "This method missed its check against measured shifts twice. At first, against the stack with no layer, only three of La, Al, Y, Mg and Sc had the right sign, where four were asked. The blank was brought in after that, and Ti, Ta, Sr and three lanthanides were tried, the last with Y standing in for them in the melt. Differences between layers were then 0.32 V off (root mean square), where 0.25 was allowed and predicting no change gives 0.44. Against the blank, ten of the 11 shifts were too negative, and two of the three measured as positive weren't reproduced. The most negative shift was about twice the largest reported for it, and for the four new elements with negative measured shifts, differences were no better than predicting none. So the check supports a large change's direction, and not its size. Most measured doses are unknown, and two values are inferred from abstracts. The other elements, and the gap, thickness and energy, are unchecked.", "properties": {"threshold shift": {"bar": "missed, with differences between layers 0.32 V off, where 0.25 was allowed and predicting no change gives 0.44, and two of three measured positive shifts not reproduced", "least_change_taken_as_resolved": "0.75 V"}}}, "limits": "There is no silicon channel, gate metal or fixed charge, and the layer was put at the interface by hand. The potentials have no explicit long-range electrostatics. PET-MAD's energies favour large dipoles more than r²SCAN's do, so it probably exaggerates differences between layers. The slab's free faces can set its gap. The melt's height is fixed by an assumed volume for each oxide, which the added thickness mostly repeats.", "zero_of_the_shifts": "The blank only adds HfO₂ to HfO₂, which should shift nothing, yet its vacuum step lies 0.26 ± 0.05 V from that of the stack with no layer, for an unknown cause. So the zero of these shifts is unsure by about that much, and those from the blank were mostly more negative than the measured ones. This layer's mean shift is negative from the blank and positive from the stack with no layer, so the calculation doesn't show which way it moves a threshold.", "cells": 122, "threshold_shift_V": {"mean": -0.247, "standard_error": 0.063}, "added_thickness_angstrom": {"mean": 3.069, "standard_error": 0.027}, "slab_gap_r2SCAN_plus_HSE06_opening_eV": {"mean": 4.196, "standard_error": 0.037}, "energy_per_cation_from_crystalline_oxide_eV": {"mean": 0.024, "standard_error": 0.032}, "single_cells_shifts_V": [0.35, -1.76, -0.46, -0.15, 0.49, -0.29, -0.16, 0.03, 0.07, -1.89, 0.02, -0.8, -0.43, 0.79, -0.87, -0.72, 0.89, -1.07, -1.93, -0.32, 0.32, 0.09, 0.03, -0.16, -0.53, -0.48, -0.62, 0.57, -0.8, -1.22, -1.65, -0.53, 0.3, -0.27, -0.51, 0.22, 0.19, -0.5, -0.76, 1.15, -1.74, -0.08, 0.15, 0.4, 0.57, 0.51, 0.43, -0.15, -0.17, -1.68, -0.72, 1.6, 0.71, -0.29, -1.04, -1.52, -0.58, -0.59, 0.55, 0.14, -1.56, -0.31, -1.37, -0.65, 0.32, -1.15, -0.99, -0.46, 0.14, 0.74, 0.11, 1.45, 0.04, -0.55, -0.47, 0.12, -0.34, -0.74, 0.42, -0.78, -0.25, -0.4, -0.24, -0.02, -0.12, -0.15, -0.13, -0.16, 0.64, 1.02, -0.15, -1.79, -0.17, 0.1, -0.43, -0.99, -0.72, -0.29, -0.27, -0.31, 0.29, -0.34, -1.08, 0.03, 0.19, -0.91, 0.42, -0.42, 0.5, -0.45, -0.56, 0.76, -0.41, -0.91, 0.16, 0.09, 0.14, 1.43, -0.19, -0.49, -0.24, -0.38], "report": "Means over 122 cells, each ± its standard error. Learned potentials melted, quenched and relaxed them, and r²SCAN relaxed their middles further.\nLeft out: 4 because the gap was under 0.2 eV; 2 because an atom of the melt reached an outer face.\nThreshold shift from the blank: −0.25 ± 0.06 V. Single cells scatter by 0.70 V, with quartiles of −0.59, −0.24 and +0.15 V.\nThat is a dipole of −0.09 ± 0.02 D for each added cation, counted positive where the hafnia's side is positive.\nFrom the stack with no layer, the shift would be +0.01 ± 0.07 V. The check against measurements didn't settle which zero is better. The two zeros give opposite signs here.\nFormal ionic charges on the same atoms, with no electronic screening, would give −1.22 ± 0.36 V from the blank.\nIn 4 of the cells, HSE06 at fixed atoms moves the shift by −0.03 ± 0.01 V. That isn't included.\nNo measured shift was compared for B.\nNo measured shift was compared for Nb.\nB: effective coordination number 3.0, with B–O bonds of 1.37 Å. Of its oxygens, 27% also bind Si and 42% Hf. Its depths have a standard deviation of 1.8 Å.\nNb: effective coordination number 4.7, with Nb–O bonds of 1.92 Å. Of its oxygens, 22% also bind Si and 57% Hf. Its depths have a standard deviation of 1.7 Å.\nAgainst the stack with no layer, Si–O–Si bridges change by −0.4 ± 0.2 a cell, and oxygens on just one Si by +0.9 ± 0.4. Against the blank, whose HfO₂ itself opens about two bridges, they change by +1.6 ± 0.2 and −3.1 ± 0.4.\nCells with an O–O bond: 1.\nThickness added to the stack with no layer: +3.07 ± 0.03 Å. The melt was held 2.92 Å taller, by an assumed 40.2 Å³ for each added cation with its oxygen, so this thickness mostly repeats an input.\nGap of the whole slab: 4.20 ± 0.04 eV, against 5.09 in the blank. It is r²SCAN's mean of 3.12 eV, plus the 1.08 eV that HSE06 adds in 4 of the cells.\nIn r²SCAN the highest filled state lies 95% on O, with 52% in the two unmelted outer layers. In r²SCAN the lowest empty state lies 63% on Nb, 32% on O, with 1% in the two unmelted outer layers. A state's shares are as our DFT code divides it among the atoms, and another division would give other shares.\nEnergy to take in a cation from B₂O₃ (space group 152, relaxed in r²SCAN in VASP) and Nb₂O₅ (space group 15, relaxed in r²SCAN in VASP): +0.02 ± 0.03 eV. It includes what the fast quench leaves in the glass.\nr²SCAN's root mean square force on the melted atoms was 0.17 eV/Å before it relaxed them. The largest force left in a cell has a median of 0.10 eV/Å, and is at most 16.47.", "run_times": ["melt and quench of 2 cells with the learned potential PET-MAD, 64 runs (170 atoms): 2,084 to 5,626 s each on 4 vCPUs (AMD EPYC, Intel Xeon).", "r²SCAN relaxation in our DFT code, 126 runs (170 atoms): 123 to 1,141 s each on 16 vCPUs (AMD EPYC, Intel Xeon).", "HSE06 single point in our DFT code, 4 runs (170 atoms): 560 to 1,243 s each on 16 vCPUs (Intel Xeon)."]}